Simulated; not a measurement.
{"material": "amorphous As₁₉Ge₉Te₅₄Se₁₈", "family": "selector and phase-change alloys", "design": {"base": "Te", "second": "As", "second_percent": 19, "third": "Ge", "third_percent": 9, "fourth": "Se", "fourth_percent": 18}, "nominal_atomic_percent": {"As": 19.0, "Ge": 9.0, "Se": 18.0, "Te": 54.0}, "method": "One cell of this glass, which learned potentials quenched from the melt and DFT then relaxed. One cell's values scatter about the glass's. The melts were cooled under a load, which was chosen to bring six trial glasses near their measured densities. So fast a quench leaves more disorder than a real glass has, and the composition may really crystallise or unmix. VASP then calculated the cells in r²SCAN+rVV10 at one k-point, without spin. A cell counts as relaxed if no force is over 0.15 eV/Å. A learned potential proposes how the ions follow a strain or a field, and directions in which it slides are pinned. That can leave one cell's modulus a fifth too high. The moduli are Voigt's averages, an upper bound. Neighbours are counted within 0.4 Å of the sum of their covalent radii but not across four-membered rings, and their means are over the atoms. The mean bond length averages each kind of bond's median. The formation energy is from the elements' crystals and molecules, whose runs had their own cutoff and k-meshes, with no correction. The electrons' responses are plain r²SCAN's. The spectrum is of independent electrons on a finer mesh, with the empty bands raised by HSE06's shift. Tauc's line is fitted where α is 100,000 to 400,000 per cm. The index is at 1550 nm, from that spectrum alone. The index leaves out the defects' absorption, below the Tauc gap or under 0.25 eV in r²SCAN. A nearly gapless cell's index can be a fifth from the others'.", "check_against_measurements": {"summary": "Against measurements on chalcogenide films and glasses, this method's mean error, and its root-mean-square error in a change, were: density 3% low and 4% (32 cases, and 1 with no value); Young's modulus 14% low and 20% (32 cases); index 7% high and 11% (18 cases); dielectric constant κ 4% high and 24% (8 cases, and 2 with no value); Tauc gap 22% low and 29% (27 cases). Over amorphous materials of all sorts, they were 1% high and 2% for 50 bond lengths, and 1% high and 13% for 53 coordination numbers. Between like materials the Tauc gap did no better than predicting no change. There were too few cases to judge dielectric constant κ. No formation energy or thermal conductivity was compared.", "properties": {"density": {"bar": "met", "least_change_taken_as_resolved": "10%"}, "Young's modulus": {"bar": "missed, with an error in a change of 20%, against a bar of 13% and 44% for predicting no change", "least_change_taken_as_resolved": "22%"}, "refractive index": {"bar": "missed, with an error in a change of 11%, against a bar of 3.5% and 22% for predicting no change", "least_change_taken_as_resolved": "13%"}, "mean bond length": {"bar": "missed, with an error in a change of 2.7% among films, against a bar of 2% and 22% for predicting no change", "least_change_taken_as_resolved": "4%"}, "mean coordination number": {"bar": "missed, with an error in a change of 13% (15% among films), against a bar of 10% and 69% for predicting no change", "least_change_taken_as_resolved": "17%"}}, "failed": {"Tauc gap, between like materials": "an error in a change of 29%, against a bar of 9% and 24% for predicting no change"}}, "atoms_in_the_cell": {"As": 18, "Ge": 9, "Se": 18, "Te": 53}, "density_g_per_cm3": 5.264, "youngs_modulus_gpa": 21.307, "mean_coordination": 2.408, "mean_bond_length_angstrom": 2.619, "formation_energy_ev_per_atom": 0.028, "refractive_index": 3.959, "tauc_gap_ev": 0.848, "bulk_modulus_gpa": 15.584, "shear_modulus_gpa": 8.375, "electronic_dielectric_constant": 14.151, "hse06_gap_between_levels_at_gamma_ev": 0.758, "failures": [], "structure_from_the_learned_potential": {"cubic_cell_side_angstrom": 14.711, "positions_angstrom": {"As": [[9.934, 14.616, 9.625], [4.179, 7.711, 8.766], [14.002, 1.058, 3.356], [2.847, 2.679, 13.19], [8.157, 4.804, 14.085], [8.669, 6.565, 6.546], [10.228, 2.086, 3.948], [3.458, 11.329, 12.94], [11.799, 0.144, 4.08], [9.744, 7.592, 4.501], [13.402, 11.78, 9.269], [5.315, 3.201, 10.107], [10.21, 2.166, 10.68], [14.67, 5.558, 1.565], [14.014, 1.994, 14.46], [0.404, 5.994, 5.529], [5.419, 7.088, 0.272], [7.047, 8.435, 6.532]], "Ge": [[9.105, 1.7, 1.74], [11.948, 6.436, 8.097], [5.492, 14.547, 12.556], [14.625, 14.152, 6.412], [7.11, 2.372, 8.565], [0.313, 11.126, 11.081], [5.962, 2.017, 14.691], [13.437, 14.036, 12.248], [11.349, 5.467, 1.476]], "Se": [[5.342, 5.864, 2.28], [1.566, 1.009, 7.077], [9.846, 7.501, 8.441], [0.579, 0.648, 12.901], [9.296, 3.259, 8.711], [13.065, 4.046, 2.542], [3.329, 9.888, 8.098], [11.456, 0.181, 13.09], [6.92, 2.699, 2.033], [7.472, 1.161, 13.018], [13.56, 14.108, 9.855], [4.401, 0.209, 14.709], [13.793, 11.816, 13.018], [2.388, 12.298, 10.992], [0.326, 13.686, 4.117], [13.351, 0.176, 1.238], [4.821, 3.893, 13.789], [0.152, 11.922, 7.345]], "Te": [[6.466, 8.596, 9.822], [4.336, 0.314, 4.109], [10.029, 12.94, 11.634], [3.298, 7.372, 3.223], [13.502, 9.428, 0.828], [13.092, 7.551, 2.769], [13.877, 5.701, 13.704], [8.889, 5.647, 11.707], [8.36, 0.763, 5.245], [13.582, 8.45, 7.491], [6.703, 2.885, 6.026], [8.547, 7.088, 0.736], [7.324, 14.596, 9.296], [8.884, 12.715, 3.367], [10.257, 3.262, 14.574], [6.22, 6.009, 11.015], [9.156, 5.338, 3.152], [1.289, 9.445, 4.293], [12.334, 8.519, 11.151], [1.02, 10.834, 1.966], [2.367, 4.917, 4.229], [4.268, 12.463, 2.818], [8.879, 11.189, 9.553], [3.833, 14.318, 6.659], [6.287, 12.236, 6.237], [5.353, 9.687, 0.892], [8.057, 10.492, 0.598], [0.522, 8.571, 11.534], [11.6, 7.35, 13.625], [1.47, 3.049, 9.62], [3.71, 3.891, 8.148], [1.507, 2.99, 0.847], [5.048, 6.738, 6.485], [5.944, 11.996, 12.325], [5.36, 11.369, 8.739], [14.112, 3.678, 6.287], [3.994, 0.831, 10.643], [2.788, 7.812, 0.175], [12.626, 11.314, 4.605], [7.535, 8.908, 3.989], [11.093, 11.19, 2.347], [8.539, 8.869, 13.107], [12.247, 0.555, 6.643], [8.566, 13.97, 0.929], [1.208, 6.884, 7.89], [11.618, 4.82, 6.075], [12.62, 5.416, 10.412], [10.341, 12.361, 7.535], [3.534, 8.773, 12.185], [1.99, 4.726, 11.74], [10.995, 9.865, 6.347], [12.666, 2.65, 9.841], [4.032, 10.833, 5.005]]}}, "structure_relaxed_by_dft": {"cubic_cell_side_angstrom": 14.756, "positions_angstrom": {"As": [[9.913, 14.602, 9.538], [4.306, 7.484, 8.727], [13.94, 1.109, 3.414], [2.886, 3.136, 13.269], [8.177, 4.797, 14.296], [9.133, 6.514, 6.587], [10.201, 2.024, 4.189], [3.279, 11.659, 13.024], [11.779, 0.053, 4.089], [10.276, 7.643, 4.669], [13.496, 11.856, 9.174], [5.049, 3.003, 10.139], [10.076, 2.01, 10.767], [0.073, 5.694, 1.631], [13.953, 1.991, 14.377], [0.405, 5.429, 5.042], [5.488, 7.716, 0.377], [7.421, 8.334, 6.702]], "Ge": [[9.105, 1.787, 1.934], [12.246, 6.175, 8.305], [5.235, 0.05, 12.597], [14.672, 14.035, 6.388], [6.968, 2.227, 8.694], [0.251, 11.113, 11.043], [5.795, 2.243, 0.119], [13.544, 14.105, 12.22], [11.488, 5.477, 1.5]], "Se": [[5.629, 6.612, 2.553], [1.527, 0.836, 7.267], [10.214, 7.398, 8.574], [0.614, 0.647, 12.955], [9.133, 3.185, 8.847], [13.227, 4.129, 2.598], [3.452, 9.64, 7.986], [11.518, 0.15, 13.078], [6.913, 2.802, 2.155], [7.068, 1.589, 12.937], [13.761, 14.164, 9.834], [4.175, 0.482, 14.747], [13.818, 11.879, 12.972], [2.362, 12.217, 10.848], [0.326, 13.779, 4.069], [13.189, 0.332, 1.248], [4.537, 4.257, 14.623], [0.4, 11.883, 7.407]], "Te": [[6.38, 8.422, 10.081], [4.445, 0.338, 4.177], [10.135, 13.037, 11.633], [3.291, 7.193, 3.428], [13.499, 9.469, 0.6], [13.324, 7.704, 2.692], [14.034, 5.671, 13.867], [8.85, 5.415, 11.827], [8.281, 0.602, 5.29], [13.769, 8.245, 7.556], [6.622, 2.688, 6.121], [8.619, 7.086, 0.903], [7.255, 14.525, 9.54], [8.733, 12.613, 3.204], [10.294, 3.255, 0.001], [6.14, 5.875, 11.288], [9.384, 5.446, 3.26], [1.091, 10.244, 4.02], [12.365, 8.535, 11.24], [0.685, 11.373, 1.561], [2.714, 4.505, 4.211], [3.941, 12.884, 2.455], [8.983, 10.821, 9.849], [3.583, 14.199, 6.589], [6.468, 11.68, 6.161], [6.004, 10.228, 1.082], [8.477, 10.738, 14.604], [0.418, 8.578, 11.604], [11.694, 7.259, 13.709], [1.275, 4.304, 9.69], [3.588, 3.778, 8.127], [1.388, 3.003, 0.708], [5.521, 6.545, 6.594], [5.777, 12.282, 12.367], [5.185, 11.403, 8.604], [14.28, 3.372, 6.447], [3.844, 0.665, 10.467], [2.852, 8.051, 0.377], [12.488, 11.345, 4.482], [8.123, 9.087, 4.253], [10.788, 10.888, 2.249], [8.722, 8.531, 12.931], [12.178, 0.045, 6.71], [8.63, 14.198, 0.936], [1.427, 7.145, 6.783], [11.751, 4.516, 6.356], [12.689, 5.1, 10.683], [9.194, 11.901, 7.363], [3.595, 9.079, 12.562], [2.435, 5.389, 11.913], [11.264, 9.96, 6.504], [12.572, 2.443, 9.989], [3.896, 10.695, 4.112]]}}, "run_times": ["melt and quench on a learned NEP in LAMMPS, and an anneal on PET-MAD-S 1.6, 6 runs (98 to 102 atoms): 616 to 684 s each on 4 vCPUs (Intel Xeon).", "r²SCAN+rVV10 relaxation in VASP, 6 runs (98 to 102 atoms): 634 to 3,331 s each on 16 vCPUs (AMD EPYC, Intel Xeon).", "r²SCAN response to a field in VASP, 2 runs (98 atoms): 3,107 to 3,146 s each on 16 vCPUs (AMD EPYC).", "r²SCAN+rVV10 force constants in VASP, 2 runs (98 atoms): 626 to 929 s each on 16 vCPUs (AMD EPYC, Intel Xeon).", "r²SCAN+rVV10 elastic constants in VASP, 6 runs (98 to 102 atoms): 897 to 3,017 s each on 16 vCPUs (AMD EPYC, Intel Xeon).", "HSE06 levels in VASP, 4 runs (98 to 102 atoms): 290 to 319 s each on 16 vCPUs (AMD EPYC).", "r²SCAN optical spectrum in VASP, 4 runs (98 to 102 atoms): 454 to 986 s each on 16 vCPUs (AMD EPYC, Intel Xeon).", "r²SCAN response to a field in VASP, with no result, 2 runs: 99 to 171 s each on 16 vCPUs (AMD EPYC, Intel Xeon)."]}